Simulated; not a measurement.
{"material": "amorphous Fe₅₉B₂₈Mo₁₃", "nominal_atomic_percent": {"B": 28.0, "Fe": 59.0, "Mo": 13.0}, "how_its_cells_were_made": "The learned potential PET-OMat-S 1.0 cooled 4 melts of about 100 atoms (starting temperature 3300 to 3500 K) at 90 to 97 K/ps, with its pressure corrected to DFT's, to 45% of their starting temperature, and then to 300 K in a few ps. VASP, in r²SCAN at one k-point, with collinear spin from a ferromagnetic start, then relaxed each glass's atoms and volume at 0 K. So fast a quench leaves more disorder than a real glass has, and the composition may really crystallise or unmix.", "cell": "Number 2 of 3. One cell's values scatter about the glass's.", "atoms_in_the_cell": {"B": 28, "Fe": 59, "Mo": 13}, "structure": {"method": "A learned potential's quench, relaxed in r²SCAN by VASP.", "cubic_cell_side_angstrom": 10.189, "positions_angstrom": {"B": [[6.98, 6.26, 1.9], [5.79, 5.41, 4.08], [8.93, 5.77, 4.11], [1.88, 1.79, 6.81], [7.81, 9.01, 7.96], [4.76, 6.89, 6.6], [4.96, 9.66, 7.12], [1.0, 2.66, 0.51], [9.35, 3.16, 5.74], [10.01, 9.16, 5.93], [7.89, 7.3, 0.73], [3.26, 1.06, 5.05], [1.85, 5.61, 5.52], [3.89, 9.7, 5.67], [1.12, 8.47, 4.41], [8.17, 5.69, 7.3], [9.2, 2.84, 7.58], [9.58, 6.71, 7.42], [3.25, 4.91, 0.94], [1.65, 4.19, 4.45], [5.28, 2.85, 2.08], [6.67, 8.01, 1.87], [9.99, 5.83, 0.08], [6.45, 9.75, 2.02], [3.84, 6.47, 1.47], [8.65, 2.79, 2.27], [7.15, 1.45, 9.8], [5.07, 5.01, 5.69]], "Fe": [[1.85, 0.34, 8.48], [0.76, 2.4, 8.66], [10.01, 8.96, 8.01], [2.13, 10.1, 3.68], [6.89, 3.03, 0.91], [5.61, 1.02, 5.41], [5.34, 3.3, 6.97], [8.19, 7.07, 8.85], [9.88, 10.17, 4.13], [8.48, 1.93, 4.23], [4.22, 10.13, 9.17], [3.34, 3.16, 5.6], [7.81, 5.13, 0.25], [5.56, 3.32, 4.3], [5.94, 6.71, 0.1], [7.26, 6.94, 3.89], [9.88, 5.46, 5.92], [0.94, 6.27, 3.72], [2.07, 8.56, 10.1], [1.77, 9.93, 6.05], [3.83, 1.11, 7.09], [9.81, 3.95, 3.83], [6.44, 1.52, 3.11], [1.0, 7.46, 6.25], [7.55, 2.16, 6.43], [8.12, 0.89, 1.56], [2.71, 0.19, 1.3], [8.59, 8.83, 2.11], [9.35, 7.83, 4.35], [7.35, 3.49, 8.51], [10.07, 1.21, 6.52], [4.86, 4.47, 9.46], [9.92, 4.25, 1.36], [6.45, 0.54, 7.89], [9.05, 2.62, 10.12], [7.53, 4.45, 2.89], [0.72, 8.67, 2.27], [1.0, 3.74, 6.68], [9.84, 7.93, 0.19], [9.52, 4.71, 8.55], [5.79, 8.06, 8.19], [3.07, 3.0, 8.17], [9.25, 6.39, 2.13], [1.63, 4.46, 9.73], [5.29, 4.85, 1.83], [7.95, 7.57, 6.34], [8.09, 9.97, 6.1], [5.12, 7.13, 2.99], [5.7, 8.45, 5.65], [1.61, 6.33, 1.22], [1.84, 3.92, 2.31], [3.62, 6.49, 9.54], [5.29, 2.17, 9.08], [7.25, 9.48, 3.95], [8.72, 0.86, 8.48], [5.35, 1.0, 0.97], [6.08, 5.7, 7.7], [1.21, 2.1, 4.71], [2.83, 7.92, 2.56]], "Mo": [[0.48, 1.6, 2.31], [3.52, 5.27, 3.87], [4.64, 8.67, 0.87], [3.19, 8.38, 7.58], [3.53, 2.11, 3.08], [0.16, 0.26, 0.2], [3.32, 5.42, 7.14], [4.58, 9.77, 3.41], [3.31, 2.64, 0.51], [3.17, 7.65, 4.95], [1.18, 6.66, 8.67], [7.21, 9.3, 10.09], [7.45, 4.65, 5.54]]}}, "density": {"method": "The volume that VASP's r²SCAN gave after the learned potential's quench.", "known_error": "Against 31 measured amorphous metals it was 3% high on average, and its root-mean-square error in a change was 9%.", "g_per_cm3": 7.61}}